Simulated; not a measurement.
{"formula": "CsNpGeI6", "space_group": "C2", "property": "relaxed structure and formation energy", "method": {"name": "r²SCAN+U (U = 1 eV on Np)", "program": "dft", "known_error": "On 18 oxides and halides of Np and Pu in our tests, each left out of the fit of its elements' energies, it missed measured formation enthalpies by 0.04 eV per atom on average, but, partly against estimated enthalpies, it put some halides 0.05 to 0.27 too low."}, "notes": ["A learned potential took the relaxation's first steps, and DFT finished it. No distortion of lower symmetry was looked for, except any that an order of spins or orbitals brings, so the crystal may be unstable against one.", "The values with spin–orbit coupling rest on a further run, with no atom moved and the spins started along c. All the others leave it out.", "The hull is built from a list of measured and predicted phases of these elements, in the same method. Most of those were relaxed by a learned potential and then loosely by DFT, which in a few left the potential's cell as it was.", "The energies of the metals with a U, and of O₂, F₂ and Cl₂, each have a shift that is fitted to measured formation enthalpies.", "In our tests on halides, partly against estimated enthalpies, the method favoured trivalent Np too much, by up to 0.25 eV per atom, which bears on the energy above the hull.", "A label such as I1 counts that element's sites, in the structure's order.", "Our list of phases has no other structure of this formula, so none was compared.", "The moments on neptunium are the spins alone, without the orbital moment, which opposes the spin and is usually as large or larger. The real moments on neptunium, and their order, may be quite different, or they may vanish.", "Neptunium has no stable isotope, so this crystal is radioactive.", "The formation energy isn't corrected for spin–orbit coupling.", "In our tests on NpO₂ and PuO₂, the gap in r²SCAN+U was 0.9 to 1.4 eV too narrow (against the measured gaps in McCleskey et al., J. Appl. Phys. 113, 013515, 2013).", "With spin–orbit coupling a gap in r²SCAN+U is usually too narrow, so it needn't be nearer the real one than the gap without.", "r²SCAN+U can choose the wrong magnetic order, or give one to a crystal that really has none."], "caution": "Some of these results are doubtful; see the notes after them.", "structure": {"cell": {"a": 7.991, "b": 13.642, "c": 8.632, "beta": 89.87}, "sites": [["Cs", "2a", 0, 0, 0], ["Np", "2b", 0, 0.3321, 0.5], ["Ge", "2b", 0, 0.6665, 0.5], ["I", "4c", 0.1364, 0.5046, 0.2963], ["I", "4c", 0.1754, 0.815, 0.2987], ["I", "4c", 0.1961, 0.181, 0.2942]], "relaxed_in": "r²SCAN+U (U = 1 eV on Np)", "before_relaxation": {"source": "a calculated one from the Alexandria database", "space_group": "C2", "cell": {"a": 8.079, "b": 13.785, "c": 8.565, "beta": 90.16}, "sites": [["Cs", "2a", 0, 0, 0], ["Np", "2b", 0, 0.3322, 0.5], ["Ge", "2b", 0, 0.6653, 0.5], ["I", "4c", 0.1283, 0.502, 0.2933], ["I", "4c", 0.1793, 0.8116, 0.2984], ["I", "4c", 0.1968, 0.1855, 0.2923]]}}, "values": {"formation_energy_eV_per_atom": -1.141, "energy_above_hull_meV_per_atom": 25, "band_gap_eV": 2.65, "gap_is_direct": true, "least_direct_gap_eV": 2.65, "density_g_per_cm3": 4.25, "volume_Å3_per_atom": 52.28, "magnetic_order": "ferromagnetic", "kind_of_order_is_decided_in_this_method": false, "net_moment_μB_per_formula_unit": 4.0, "band_gap_with_spin_orbit_eV": 2.44, "dimensions_of_bonding": 3, "is_polar": true, "nearest_neighbours_Å": {"Ge–I": 3.01, "Np–I": 3.13, "Cs–I": 3.87}, "neighbours": {"Cs": "6 I (4 at 3.87 and 2 at 3.88 Å) [CsI₆ octahedron, angles 80 to 101°]", "Np": "6 I (4 at 3.13 and 2 at 3.14 Å) [NpI₆ octahedron, angles 81 to 98°]", "Ge": "6 I (2 at 3.01 and 4 at 3.02 Å) [GeI₆ octahedron, angles 85 to 96°]", "I1": "1 Ge at 3.02 Å, 1 Np at 3.13 Å and 1 Cs at 3.87 Å", "I2": "1 Ge at 3.01 Å, 1 Np at 3.13 Å and 1 Cs at 3.87 Å", "I3": "1 Ge at 3.02 Å, 1 Np at 3.14 Å and 1 Cs at 3.88 Å"}, "lowest_mixture_of_other_formulas": [{"formula": "CsGeI3", "space_group": "R3m", "share_of_atoms": 0.556, "formation_energy_eV_per_atom": -0.936, "structure_is_from": "the Materials Project"}, {"formula": "NpI3", "space_group": "Cmcm", "share_of_atoms": 0.444, "formation_energy_eV_per_atom": -1.453, "structure_is_from": "the Materials Project"}], "energy_above_that_mixture_meV_per_atom": 25}, "notes_on_the_results": {"notes": ["Through its 6 I, Np shares edges with 3 Ge. Through its 6 I, Ge shares edges with 3 Np. That count leaves out Cs.", "The formation energy is relative to bcc Cs, Np's fitted energy, diamond Ge and solid I₂.", "The magnetic order is undecided, since the lowest states are too close to rank with confidence. The spins lie 7.9 Å or more apart and hardly couple, so they would be paramagnetic at all but the lowest temperatures.", "Occupations of the f shells' natural orbitals, out of 1 for each spin, with U = 1 eV on Np: Np, majority 1.00 × 4, 0.04 × 2, 0.01 and minority 0.03 × 3, 0.01 × 3, 0.00. These 5f orbitals are found without spin–orbit coupling, which would mix them, so the real states are combinations of them.", "The electrons with a U may settle in several states, and this is the lowest that a search found in this cell. An order of f orbitals can distort a crystal far more here than it really does.", "The band gap is direct, at a point near k = (0.67, 0, −0.33). Both edges of the gap belong to the majority spin. Here k is in the reciprocal axes of the conventional cell."]}, "run_times": {"relaxation_and_ground_state": ["The learned potential PET-OMat, first guess at the structure, which DFT may not use (9 atoms): 6 s on 4 vCPUs (AMD EPYC).", "r²SCAN+U single point, 13 runs (spin-polarised): from 50 s (9 atoms, 12 k-points, light settings) to 17 min (9 atoms, 3×3×3 k-mesh) on 4 vCPUs (Intel Xeon), summing to 33 min.", "r²SCAN+U single point, 2 runs (18 atoms, 12 k-points, spin-polarised, light settings): 24 to 37 s each on 16 vCPUs (Intel Xeon).", "r²SCAN+U search for the lowest filling of the orbitals, 2 runs (9 atoms, 8 k-points, spin-polarised, light settings): 57 s to 8.2 min each on 4 vCPUs (Intel Xeon).", "r²SCAN+U relaxation, 4 runs (spin-polarised): from 84 s (9 atoms, 96 k-points, 2 steps) to 9.2 min (18 atoms, 48 k-points, 2 steps) on 16 vCPUs, summing to 21 min.", "r²SCAN+U single point with band energies, 3 runs (9 atoms, spin-polarised): from 53 s (18 k-points, bands at 22 k-points) to 2.8 min (96 k-points, bands at 66 k-points) on 16 vCPUs (Intel Xeon), summing to 6.2 min.", "r²SCAN+U+SOC single point with band energies, 2 runs (9 atoms, 18 k-points): 5.1 min (bands at 22 k-points) and 25 min (with a search for the band edges over many further k-points) on 16 vCPUs (Intel Xeon).", "Together these used 18 vCPU-hours."]}}